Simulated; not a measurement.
{"formula": "Ba2GeSi", "space_group": "P2_1/m", "property": "plasma frequency and Fermi velocity", "method": {"name": "r²SCAN", "program": "The DFT code and BoltzTraP2 26.3.1", "known_error": "In our tests on 28 metals, its plasma frequencies missed the measured ones by 13% in the median and were mostly too high, most of all in the magnets Fe and FeSn, at 1.7 and 2.6 times the measured."}, "notes": ["BoltzTraP2 interpolated the bands from 1633 irreducible k-points. The sums over the Fermi surface are at 300 K, without spin–orbit coupling. The plasma frequency is Drude's, unscreened. All electrons are taken to have one mean free path λ, which isn't calculated. Correlations that make electrons heavier are left out."], "values": {"plasma_frequency_eV": 1.68, "rms_fermi_velocity_1e5_m_per_s": 3.79, "resistivity_times_mean_free_path_1e-16_ohm_m2": 76.6, "lowest_plasma_frequency_eV": 0.99, "highest_plasma_frequency_eV": 2.36, "resistivity_times_mean_free_path_along_best_axis_1e-16_ohm_m2": 44.3, "resistivity_times_mean_free_path_along_worst_axis_1e-16_ohm_m2": 168}, "structure": {"cell": {"a": 6.542, "b": 4.232, "c": 9.707, "beta": 105.6}, "sites": [["Ba", "2e", 0.2049, 0.25, 0.4298], ["Ba", "2e", 0.7086, 0.25, 0.9323], ["Ge", "2e", 0.6569, 0.25, 0.2811], ["Si", "2e", 0.1614, 0.25, 0.7798]], "relaxed_in": "r²SCAN", "starting_structure": "a calculated one from the Alexandria database"}, "ground_state": {"method": "r²SCAN", "program": "dft", "energy_above_hull_meV_per_atom": 6, "magnetic_order": "none"}, "notes_on_the_results": {"notes": ["The plasma frequency is 2.36 eV along b, 1.41 along [101] and 0.99 at 22° from [10−1], with a root mean square of 1.68. On their own k-mesh, these sums have 0.24 states per eV and atom at the Fermi level.", "The resistivity times λ is 44.3 × 10⁻¹⁶ Ω m² along b, 94.0 along [101] and 168 at 22° from [10−1], with a harmonic mean of 76.6."]}, "run_times": {"this_property": ["r²SCAN single point with band energies, 7 runs (8 atoms, 180 k-points): from 10 s (bands at 91 k-points) to 21 s (bands at 1,633 k-points) on 16 vCPUs (AMD EPYC), summing to 99 s.", "BoltzTraP2, band interpolation and Boltzmann transport, 4 runs (8 atoms, 5 bands): from 3 s (91 irreducible k-points) to 16 s (1,633 irreducible k-points) on 4 vCPUs (AMD EPYC), summing to 26 s.", "Together these used 28 vCPU-minutes."]}}